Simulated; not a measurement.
{"formula": "AcIr3Ge2", "space_group": "P6/mmm", "property": "orbital make-up of the electronic states", "method": {"name": "r²SCAN, with Löwdin's projections of the states", "program": "our DFT code", "known_error": "In our tests on 61 crystals, our DFT code and VASP agreed within 0.05 eV on a centre and 1 point on a share nine times in ten, but another choice of orbitals often changes a share by 10 to 60% of itself, and typically moves a centre by 0.1 eV, or by 0.3 for an early metal's d and 0.7 for a metal's p."}, "notes": ["Our DFT code projects the states on free atoms' orbitals, made orthogonal by Löwdin's method, and our own script averages over energy, so counts and shares are approximate.", "A shell's centre is the mean energy of the middle 80% of its filled states, over all its element's atoms, and its marks are the means around their 10% and 90% points. Its count includes its share of the bonds, so a formally empty shell has one too.", "Energies are from the Fermi level, and states are counted down to −12 eV, or −17 for Ac 6d, Ge 4s and Ge 4p. A shell may have gaps between its marks, so its centre is a mean and needn't be a level. Weight in a distant band can pull a mark far out, and the centre too.", "Densities of states are of both spins, and are converged to about 5%, except beside narrow peaks and in dips. Those at the Fermi level are averaged over about 0.1 eV, so beside a steep edge they take in its tail.", "The rest of the states lies in shells that aren't named, such as most elements' outer s, or in no orbital, as between the atoms. Most metals' empty p shells aren't projected on, so their neighbours' counts and shares take in part of that weight.", "The d shell of Ac is wide enough to take in part of the neighbours' states, so its weight in the filled states and at the Fermi level can be too high.", "The f shell of Ac is empty in the free atom, so its count is mixed in from other states, and its weight in the filled states and at the Fermi level depends much on the projection.", "These states are calculated without spin–orbit coupling, which would split Ir 5d."], "structure": {"cell": {"a": 5.763, "c": 3.797}, "sites": [["Ac", "1a", 0, 0, 0], ["Ir", "3g", 0.5, 0, 0.5], ["Ge", "2c", "1/3", "2/3", 0]], "relaxed_in": "r²SCAN", "starting_structure": "a calculated one from the Alexandria database"}, "values": {"filled_shells": {"Ac 6d": {"electrons_per_atom": 2.2, "centre_eV": -3.66, "lower_mark_eV": -9.5, "upper_mark_eV": -0.8}, "Ac 5f": {"electrons_per_atom": 0.5, "centre_eV": -3.49, "lower_mark_eV": -8.6, "upper_mark_eV": -0.9}, "Ir 5d": {"electrons_per_atom": 8.0, "centre_eV": -3.04, "lower_mark_eV": -5.6, "upper_mark_eV": -1.2}, "Ge 4s": {"electrons_per_atom": 1.3, "centre_eV": -10.07, "lower_mark_eV": -11.7, "upper_mark_eV": -5.2}, "Ge 4p": {"electrons_per_atom": 2.7, "centre_eV": -4.63, "lower_mark_eV": -7.9, "upper_mark_eV": -1.3}}, "states_at_the_fermi_level_per_eV_per_atom": 0.22, "mean_states_per_eV_per_atom_in_ranges_from_the_fermi_level": {"−1.5 to 0 eV": 0.59, "−0.3 to 0 eV": 0.35, "0 to 0.3 eV": 0.24, "0 to 1.5 eV": 0.44}, "shares_at_the_fermi_level_percent": {"Ir 5d": 48, "Ge 4p": 19, "Ac 6d": 14, "Ge 4s": 4, "Ac 5f": 2, "the rest": 13}, "states_at_the_fermi_level_per_eV_per_atom_of_its_element": {"Ac 6d": 0.19, "Ac 5f": 0.032, "Ir 5d": 0.21, "Ge 4s": 0.028, "Ge 4p": 0.12}}, "ground_state": {"method": "r²SCAN", "program": "our DFT code", "energy_above_hull_meV_per_atom": 0, "magnetic_order": "none"}, "notes_on_the_results": {"notes": ["Within 1.5 eV of the Fermi level the density of states, per eV and atom and averaged over about 0.1 eV, is highest (1.21) at the lower end of that range. Within 1.5 eV of the Fermi level it is lowest (0.22) at the Fermi level."]}, "run_times": {"this_property": ["Our DFT code, r²SCAN single point with density of states (6 atoms, 441 k-points, 2,873-point k-mesh for the density of states): 45 s on 4 vCPUs (Intel Xeon)."]}}